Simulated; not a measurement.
{"formula": "Ba3InSb3", "space_group": "Pnma", "property": "relaxed structure and formation energy", "method": {"name": "r²SCAN+rVV10", "program": "dft"}, "notes": ["A learned potential took the relaxation's first steps, and DFT finished it. No distortion of lower symmetry was looked for, except any that an order of spins or orbitals brings, so the crystal may be unstable against one.", "The values with spin–orbit coupling rest on a further run, with no atom moved. All the others leave it out.", "The hull is built from a list of measured and predicted phases of these elements, in the same method. Most of those were relaxed by a learned potential and then loosely by DFT, which in a few left the potential's cell as it was.", "A label such as Ba1 counts that element's sites, in the structure's order.", "The formation energy is relative to bcc Ba, fcc In and rhombohedral Sb.", "Its band edges weren't searched for again with spin–orbit coupling, so its gap with that may be too wide. Its two gaps alone don't show whether spin–orbit coupling has inverted the bands.", "With spin–orbit coupling a gap in r²SCAN+rVV10 is usually too narrow, unless the bands are inverted, so it needn't be nearer the real one than the gap without."], "caution": "Some of these results are doubtful; see the notes after them.", "values": {"formation_energy_eV_per_atom": -1.121, "energy_above_hull_meV_per_atom": 0, "cohesive_energy_eV_per_atom": 3.65, "band_gap_eV": 0.4, "gap_is_direct": true, "least_direct_gap_eV": 0.4, "density_g_per_cm3": 5.43, "volume_Å3_per_atom": 38.98, "magnetic_order": "none", "formation_energy_with_spin_orbit_eV_per_atom": -1.125, "band_gap_with_spin_orbit_eV": 0.26, "least_direct_gap_with_spin_orbit_eV": 0.26, "dimensions_of_bonding": 3, "is_polar": false, "nearest_neighbours_Å": {"In–Sb": 2.9, "Ba–Sb": 3.41}, "neighbours": {"Ba1": "6 Sb at 3.46 to 3.69 Å and 1 Ba at 4.01 Å", "Ba2": "5 Sb (2 at 3.41, 1 at 3.55 and 2 at 3.56 Å), 2 In at 3.63 Å and 5 Ba at 4.01 to 4.65 Å [1 more Sb at 4.33 Å]", "Ba3": "6 Sb at 3.46 to 4.04 Å, 3 In (2 at 4.19 and 1 at 4.23 Å) and 4 Ba (2 at 4.46, 1 at 4.54 and 1 at 4.65 Å)", "In": "4 Sb (1 at 2.90, 1 at 2.91 and 2 at 2.97 Å) and 2 Ba at 3.63 Å", "Sb1": "2 In at 2.97 Å (112° apart) and 5 Ba at 3.54 to 3.69 Å [1 more Ba at 4.33 Å]", "Sb2": "1 In at 2.90 Å and 6 Ba (5 at 3.41 to 3.49 and 1 at 4.04 Å)", "Sb3": "1 In at 2.91 Å and 6 Ba (2 at 3.46, 2 at 3.56 and 2 at 3.65 Å)"}, "lowest_mixture_of_other_formulas": [{"formula": "Ba11InSb9", "space_group": "Iba2", "share_of_atoms": 0.429, "formation_energy_eV_per_atom": -1.273, "structure_is_by_analogy": true}, {"formula": "Ba5In4Sb6", "space_group": "Pmmn", "share_of_atoms": 0.306, "formation_energy_eV_per_atom": -0.953, "structure_is_from": "the Materials Project"}, {"formula": "Ba5In2Sb6", "space_group": "Pbam", "share_of_atoms": 0.265, "formation_energy_eV_per_atom": -1.052, "structure_is_from": "the Materials Project"}], "energy_above_that_mixture_meV_per_atom": -5}, "structure": {"cell": {"a": 14.439, "b": 4.921, "c": 15.364}, "sites": [["Ba", "4c", 0.069, 0.25, 0.1106], ["Ba", "4c", 0.2741, 0.25, 0.2863], ["Ba", "4c", 0.3578, 0.25, 0.9941], ["In", "4c", 0.0638, 0.25, 0.7021], ["Sb", "4c", 0.0376, 0.25, 0.3488], ["Sb", "4c", 0.102, 0.25, 0.8873], ["Sb", "4c", 0.2449, 0.25, 0.6197]], "relaxed_in": "r²SCAN+rVV10", "before_relaxation": {"source": "a guess, made by putting other elements into another crystal's structure, and relaxing or resizing it with learned potentials", "space_group": "Pnma", "cell": {"a": 14.629, "b": 4.913, "c": 15.36}, "sites": [["Ba", "4c", 0.0732, 0.25, 0.1099], ["Ba", "4c", 0.2773, 0.25, 0.2905], ["Ba", "4c", 0.3601, 0.25, 0.9969], ["In", "4c", 0.0605, 0.25, 0.7019], ["Sb", "4c", 0.0399, 0.25, 0.3487], ["Sb", "4c", 0.0975, 0.25, 0.8877], ["Sb", "4c", 0.2416, 0.25, 0.6218]]}}, "notes_on_the_results": {"notes": ["With a gap as narrow as this crystal's, r²SCAN+rVV10 can put the wrong valley lowest, as it does in Ge.", "Another structure of this formula, one built by analogy with a form of Ba₃AlSb₃, in space group Cmce, lies 3 meV per atom above the crystal, which counts as a tie, and its volume is about 3% larger.", "The relaxed crystal is itself among the listed phases, one built by analogy with a form of Ba₃InAs₃.", "No moments survive from a start with parallel spins.", "The band gap is direct, at Γ.", "In r²SCAN+rVV10, a gap as narrow as this crystal's is often half the real one, or less."], "on_the_method": {"known_error": "On compounds with a large volume per atom in our tests, it missed measured formation enthalpies by 0.06 eV per atom and volumes by 1.7% on average. Its competing phases and elements may have used any of our builds. Put on one zero, their energies agreed within 0.13 meV per atom in nine of ten, but about one magnetic run in fifty ended in another state."}}, "run_times": {"relaxation_and_ground_state": ["The learned potential PET-MAD, first guess at the structure, which DFT may not use (28 atoms): 11 s on 4 vCPUs (Intel Xeon).", "r²SCAN+rVV10 single point (28 atoms, 12 k-points, spin-polarised): 14 s on 16 vCPUs (AMD EPYC).", "r²SCAN+rVV10 single point (28 atoms, 12 k-points): 48 s on 4 vCPUs (Intel Xeon).", "r²SCAN+rVV10 relaxation, 2 runs (28 atoms): 17 s (40 k-points, 2 steps) and 24 s (20 k-points, 6 steps) on 16 vCPUs (AMD EPYC).", "r²SCAN+rVV10 single point with band energies, 2 runs (28 atoms, 24 k-points): 15 s (bands at 4 k-points) and 34 s (bands at 58 k-points) on 16 vCPUs.", "r²SCAN+rVV10+SOC single point with band energies, 2 runs (28 atoms, 12 k-points, bands at 8 k-points): 35 to 39 s each on 16 vCPUs (AMD EPYC).", "Together these used 51 vCPU-minutes."]}}